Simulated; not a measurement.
{"property": "XPS core-level shifts at a defect", "host": "bulk hexagonal BN", "formula": "BN", "space_group": "P6_3/mmc", "defect": "Si on a site of B next to a vacancy of B", "symbol": "Si_B–v_B(0)", "charge": 0, "series": ["Core-level shifts of Si in bulk hexagonal BN", "Core-level shifts of the host's atoms around a guest on a site of B next to a vacancy of B in bulk hexagonal BN"], "method": "Every value is calculated by DFT, and not measured, in the plane-wave PAW program VASP 6.6.1. The cell has 168 sites, on the measured lattice (Wyckoff, Crystal Structures, volume 1, 1963), with one mean-value k-point, a cutoff of 410 eV and the PAW files B_GW, N and Si_GW. The start is the lowest state of this charge in an earlier search of many sites, shapes and spins, in r²SCAN and HSE06. Its relaxation is in the meta-GGA r²SCAN, as a closed shell. That state's bonds, charges and core levels are used to choose at most three atoms, within 5.5 Å of the defect. On that structure, r²SCAN, the screened hybrid HSE06 and the GGA PBEsol give each one's binding energy as the difference of two total energies (ΔSCF), without and with a whole core hole. Its electron leaves the cell, the valence electrons relax, and the atoms and the other core electrons are held. The hole has no spin, and there is no spin–orbit coupling. Such an energy holds a constant of the PAW file, so only its shift is given, from a reference in the same supercell. Our own code aligns each cell with the perfect one by its far atoms' core levels, and takes out the potential of a charged defect's images, as Kumagai and Oba's point charges (Phys. Rev. B 89, 195205) in the crystal's calculated static permittivity. Bader charges are from critic2, with the smooth valence density summed in the whole density's basins, so they can differ from all-electron ones. The warm-ups start from neutral atoms' density, which in a charged cell draws a harmless warning from VASP's mixer (BRMIX).", "definitions": "A positive shift is to a higher binding energy. It's that between two peaks of one sample, with one Fermi level, in the limit of few defects. A defect that moves the Fermi level also moves all the peaks together, which isn't counted. A charged defect's own potential is counted, with no screening by free carriers or by a nearby defect of the other sign. The initial-state part is from the Kohn–Sham core level in the ground state, and the screening part is the rest, which is negative where the electrons screen the hole better than at the reference. The final state is the one that an SCF with a closed shell reached, and there are no satellites, widths or intensities. Few atoms lie beside a dilute defect, so a shift doesn't show that its peak could be seen. A small v is a vacancy.", "lab_check": "This method missed its lab check, whose mark was a mean miss of 25%. On 36 shifts of a host's atom with one or two known bonds changed, r²SCAN's mean miss was 0.63 eV, or 56% of the measured shifts' mean size (59% in HSE06 and 52% in PBEsol). Of the 34 that were measured at 0.3 eV or more, it gave 33 the right sign and 1 almost no shift, but it gave the smaller shift of Si–H in silicon the wrong sign. All are lines of O, C, Si, Ge or As, so no metal's line was checked, and none was measured at a lone defect in a bulk crystal. They are of the same bond at a surface, at an interface or in a film, where its strain, screening and charge differ. Our shift was too large in 13 of the 14 where our defect was charged (mostly O–H), and too small in 15 of the 22 where it was neutral. On 6 shifts between two forms of a guest, mostly in heavily doped or implanted samples, r²SCAN's mean miss was 2.55 eV (89%), with every sign right. Most of that miss is from two shifts in SiO₂ between forms of opposite charge, which it made about 2.5 times too large.", "known_error": "In our tests in r²SCAN, a cell about twice as large moved 35 shifts at 16 charged defects by a mean 0.02 eV (1.5% of their mean size) and at most 0.08, and 12 shifts at 6 neutral ones by a mean 0.04 eV (6%) and at most 0.15, at a deep defect in silicon. A cutoff of 600 eV with harder PAW files for the light elements moved 20 shifts by a mean 0.01 eV (0.7%). Like atoms' core levels in the perfect cells differ by up to 0.04 eV, and mostly by under 0.01, so a shift of under 0.1 eV means little. Searching 61 defects again, with three times the random moves, found a lower state at 7 of their 183 stable charges (4%).", "notes": ["In our tests on a few gas molecules, the frozen core of this PAW file for Si made Si 2p shifts about 10% larger than all-electron ΔSCF's in PySCF with bonds to F or Cl, and about 20% with bonds to O.", "In our test on one pair of gas molecules, the frozen core of this PAW file for B made the B 1s shift 7% larger than all-electron ΔSCF's in PySCF."], "lines": [{"line": "Si 2p", "atom": "Si2", "which": "the defect's own Si", "neighbours_in_r²SCAN": "3 N at 1.78 to 1.85 Å and 1 B at 2.00 Å", "Bader_charge_in_r²SCAN_e": 2.53, "against": "the line of Si_B(+1) in the same crystal", "shift_eV": {"r²SCAN": -2.02, "HSE06": -1.86, "PBEsol": -1.93}, "agreement_between_methods": "The three methods agree on the sign. They span 0.16 eV, or 8% of their mean size.", "parts_in_r²SCAN_eV": {"initial_state": -1.41, "screening": -0.61}, "alignment_and_images_included_in_r²SCAN_eV": -0.79, "reference_sites_in_r²SCAN": [{"neighbours": "4 N at 1.66 to 1.96 Å", "Bader_charge_e": 3.06}]}, {"line": "N 1s", "atom": "N1", "which": "part of the defect itself, on no site of N's own or sharing one", "neighbours_in_r²SCAN": "2 N at 1.40 to 1.46 Å and 1 Si at 1.85 Å", "Bader_charge_in_r²SCAN_e": -0.62, "against": "the line of N in the perfect crystal", "shift_eV": {"r²SCAN": 1.87, "HSE06": 1.84, "PBEsol": 1.9}, "agreement_between_methods": "The three methods agree on the sign. They span 0.06 eV, or 3% of their mean size.", "parts_in_r²SCAN_eV": {"initial_state": 2.77, "screening": -0.9}, "alignment_and_images_included_in_r²SCAN_eV": 0.01, "reference_sites_in_r²SCAN": [{"neighbours": "3 B at 1.45 Å", "Bader_charge_e": -2.22}]}, {"line": "B 1s", "atom": "B7", "which": "the B whose bonds the defect changes most, or one of several such, which is on or near a site of its own, 2.0 Å from the nearest part of the defect", "neighbours_in_r²SCAN": "2 N at 1.41 to 1.44 Å and 1 Si at 2.00 Å", "Bader_charge_in_r²SCAN_e": 1.0, "against": "the line of B in the perfect crystal", "shift_eV": {"r²SCAN": -1.37, "HSE06": -1.26, "PBEsol": -1.24}, "agreement_between_methods": "The three methods agree on the sign. They span 0.13 eV, or 10% of their mean size.", "parts_in_r²SCAN_eV": {"initial_state": -0.69, "screening": -0.68}, "alignment_and_images_included_in_r²SCAN_eV": 0.01, "reference_sites_in_r²SCAN": [{"neighbours": "3 N at 1.45 Å", "Bader_charge_e": 2.22}]}], "structure_in_r²SCAN": {"shape": "One N lies on a 3-fold site of B, with 2 N at 1.40 to 1.46 Å and 1 Si at 1.85 Å. One Si lies about midway between a 3-fold site of B and a 3-fold site of N, both empty, with 3 N at 1.78 to 1.85 Å and 1 B at 2.00 Å. Those two atoms are 1.85 Å apart.", "largest_force_eV_per_Å": 0.02, "triplet_above_the_closed_shell_at_this_structure_and_k_point_eV": 2.15, "nearest_and_most_shifted_atoms": {"columns": "atom, x, y and z (Å from the defect's middle), Bader charge (e), and initial-state shift (eV; B 1s, N 1s and Si 2p) from its own site in the perfect crystal, or for one of the defect's own atoms from its reference", "rows": ["N1 0.252 -0.891 0.000 -0.62 +2.77", "Si2 -0.252 0.891 0.000 +2.53 -1.41", "N3 -0.855 -1.748 0.001 -1.45 +1.28", "N4 1.545 -1.575 0.000 -1.43 +1.89", "N5 -1.965 0.396 0.000 -2.20 +0.14", "N6 -0.706 2.665 0.001 -2.22 -0.46", "B7 1.684 1.381 0.000 +1.00 -0.69", "B8 -2.092 -1.020 0.000 +2.20 -0.32", "B9 -0.833 -3.162 0.001 +2.22 -0.14", "B10 1.619 -3.043 0.001 +2.21 +0.39", "B11 2.832 -0.851 0.000 +2.20 +0.45", "B12 0.482 3.468 0.001 +2.22 -0.43", "N13 1.758 2.794 0.001 -2.23 -0.34", "N14 0.422 -3.835 0.002 -2.23 +0.01", "B15 -3.219 1.180 0.000 +2.21 +0.33", "B16 -1.981 3.352 0.001 +2.21 -0.06"]}, "references": {"Si_B(+1)": "One Si lies 0.85 Å from a 3-fold site of B, with 4 N at 1.66 to 1.96 Å."}, "primitive_cell_Å": ["2.5040 0.0000 0.0000", "-1.2520 2.1685 0.0000", "0.0000 0.0000 6.6610"], "supercell_matrix": [[-2, 3, -1], [-2, 3, 1], [5, 3, -1]], "nearest_image_Å": 12.8}, "run_times": ["r²SCAN relaxation in VASP, with core levels and a triplet's single point, 2 runs (167 to 168 atoms): 327 to 453 s each on 16 vCPUs (AMD EPYC).", "r²SCAN relaxation of the perfect cell in VASP, with core levels (168 atoms): 107 s on 16 vCPUs (AMD EPYC).", "r²SCAN single point in VASP, and its Bader charges in critic2, 3 runs (167 to 168 atoms): 157 to 213 s each on 16 vCPUs (AMD EPYC, Intel Xeon).", "r²SCAN single points without a core hole and with each, in VASP, from a semilocal warm-up, 4 runs (167 to 168 atoms): 156 to 547 s each on 16 vCPUs (AMD EPYC, Intel Xeon).", "HSE06 single point without a core hole, in VASP, from a semilocal warm-up, 3 runs (167 to 168 atoms): 436 to 569 s each on 16 vCPUs (Intel Xeon).", "HSE06 single point with a core hole, in VASP, from a semilocal warm-up, 6 runs (167 to 168 atoms): 361 to 544 s each on 16 vCPUs (AMD EPYC, Intel Xeon).", "PBEsol single points without a core hole and with each, in VASP, from a semilocal warm-up, 4 runs (167 to 168 atoms): 129 to 228 s each on 16 vCPUs (AMD EPYC, Intel Xeon).", "PBEsol single point without a core hole, in VASP, from a semilocal warm-up (168 atoms): 57 s on 16 vCPUs (AMD EPYC)."]}